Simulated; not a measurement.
{"formula": "Y4RhIn3", "space_group": "P4/mmm", "property": "plasma frequency and Fermi velocity", "method": {"name": "r²SCAN", "program": "The DFT code and BoltzTraP2 26.3.1", "known_error": "In our tests on 28 metals, its plasma frequencies missed the measured ones by 13% in the median and were mostly too high, most of all in the magnets Fe and FeSn, at 1.7 and 2.6 times the measured."}, "notes": ["BoltzTraP2 interpolated the bands from 1708 irreducible k-points. The sums over the Fermi surface are at 300 K, without spin–orbit coupling. The plasma frequency is Drude's, unscreened. All electrons are taken to have one mean free path λ, which isn't calculated. Correlations that make electrons heavier are left out.", "These are the figures of the magnetic order that is given, and can change much with that order."], "caution": "The crystal's structure or ground state is in some doubt; see the notes after the results.", "structure": {"cell": {"a": 3.462, "c": 16.586}, "sites": [["Y", "2g", 0, 0, 0.101], ["Y", "2g", 0, 0, 0.3678], ["Rh", "1c", 0.5, 0.5, 0], ["In", "1d", 0.5, 0.5, 0.5], ["In", "2h", 0.5, 0.5, 0.237]], "relaxed_in": "r²SCAN", "starting_structure": "a calculated one from the Alexandria database"}, "values": {"plasma_frequency_eV": 3.54, "rms_fermi_velocity_1e5_m_per_s": 4.94, "resistivity_times_mean_free_path_1e-16_ohm_m2": 21.3, "lowest_plasma_frequency_eV": 2.1, "highest_plasma_frequency_eV": 4.07, "resistivity_times_mean_free_path_along_best_axis_1e-16_ohm_m2": 16.5, "resistivity_times_mean_free_path_along_worst_axis_1e-16_ohm_m2": 51.4}, "ground_state": {"method": "r²SCAN", "program": "dft", "energy_above_hull_meV_per_atom": 50, "magnetic_order": "antiferromagnetic", "kind_of_order_is_decided_in_this_method": false}, "notes_on_the_results": {"notes": ["The plasma frequency is 4.07 eV in the ab plane and 2.10 along c, with a root mean square of 3.54. On their own k-mesh, these sums have 0.49 states per eV and atom at the Fermi level.", "The resistivity times λ is 16.5 × 10⁻¹⁶ Ω m² in the ab plane and 51.4 along c, with a harmonic mean of 21.3.", "The remaining notes are on the crystal's structure and ground state.", "The magnetic order is undecided, since the lowest states are too close to rank with confidence. DFT often gives a metal weak moments that the real one lacks, so this one's may not be real."]}, "run_times": {"this_property": ["r²SCAN single point with band energies, 10 runs (8 atoms, 484 k-points, spin-polarised): from 20 s (bands at 56 k-points) to 59 s (bands at 854 k-points) on 16 vCPUs (AMD EPYC), summing to 6.4 min.", "BoltzTraP2, band interpolation and Boltzmann transport, 5 runs (8 atoms, 14 bands): from 7 s (56 irreducible k-points) to 24 s (1,708 irreducible k-points) on 4 vCPUs (AMD EPYC), summing to 54 s.", "Together these used 1.8 vCPU-hours."]}}